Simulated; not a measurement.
{"material": "rock-salt CaO with 1 Sr for Ca in 16 formula units, stress-free", "wanted": "its permittivity, soft modes and gap, as a capacitor's dielectric", "series": ["rock-salt MO with 1 Sr for M in 16 formula units, stress-free: M changes", "rock-salt CaO with 1 M for Ca in 16 formula units, stress-free: M changes", "rock-salt CaO with n times 1 Sr for Ca, with its cations in a quasi-random order, stress-free: the share changes"], "method": "Plane-wave PAW DFT in VASP 6.6.1 (a patched build, r10), at 0 K and without spin, in a neutral periodic cell, Ca₁₅SrO₁₆. It has a cutoff of 600 eV, mostly the GW potentials, a correction for Pulay stress, and 16 k-points, moved a quarter of a step off Γ. The learned potential PET-MAD searched for distortions from 34 shaken starts, and PBEsol relaxed its lowest minimum. Each functional relaxed the atoms and the lattice itself, and went on downhill wherever a vibration at Γ was unstable, alone or with a strain, whose stiffness was taken from the learned potential. So only distortions with this cell's period were tried. Force constants are by central differences: along all 93 directions in PBEsol, and along the soft and polar ones (6 in r²SCAN+rVV10 and 6 in the LDA) in the others, with PBEsol's between the rest. Optical permittivities and Born charges are by perturbation theory, which VASP doesn't have for meta-GGAs. So each permittivity that is labelled r²SCAN+rVV10 has that functional's structure and forces, but PBEsol's optical part and Born charges on that structure. For fields of 1 MV/cm, the atoms are relaxed at fixed strain under the field's forces on their zero-field Born charges, with the symmetry that the field leaves. Gaps are on a finer mesh through Γ. A hybrid's is for the r²SCAN+rVV10 structure, as PBEsol's gap there plus the hybrid's change from it on a coarse mesh. The dielectric-dependent hybrid is PBE0 with its share of exact exchange set to 1 over PBEsol's mean optical permittivity there.", "definitions": "Permittivities are relative and at fixed strain, for one domain with classical ions at 0 K, and have no part from moving walls, hopping defects or carriers. a, b and c are the conventional axes of the ideal rock-salt structure, as this cell deforms them. Where it shears them, values along a, b and c are along the three perpendicular directions that lie nearest to them. A mean is a third of the trace. A numerical range is for every force constant being 0.1 eV/Å² stiffer or softer, and a permittivity is given as over a value where a direction that carries a dipole is too flat to resolve. The permittivity between two fields is the change in electric displacement over the change in field, each applied to the relaxed cell. An axis's soft mode is the lowest transverse vibration that gives at least a tenth of the ions' permittivity along it, or else the one that gives most. Where several give about a tenth, a slight change in the forces can change which that is. A negative frequency is an imaginary one. A polar distortion is one that allows a polarisation which the ions on their ideal sites wouldn't, and may be only a dopant's off-centring. Shifts are from the nearest ideal sites, less the anions' mean shift. Their polarisation has no part from the electrons, and includes that of the atoms that move around a dopant or vacancy, which isn't ferroelectricity. Space groups hold within 0.012 Å, and coordinations are Hoppe's effective ones. A cell's framework is the bonds of the cations on Ca's sites, up to 1.3 times each one's mean length. The cell counts as its phase while it keeps most of the ideal framework's bonds, gains few others, and keeps roughly its shape, so it may be tilted, distorted, or rebuilt around a dopant.", "known_errors": ["Against measurements, where the first method is judged by marks that were set beforehand. In these checks alone, a cell with any polar distortion counts as having a 1/ε of 0, since none of the measured crystals is ferroelectric.", "1/ε of rock-salt oxides at room temperature, in r²SCAN+rVV10, PBEsol and the LDA: 4 values are off by a mean 20%, 32% and 29%, or with signs −18%, −32% and −27% (mark 20%). That passes.", "1/ε between undoped oxides or their axes, in r²SCAN+rVV10, PBEsol and the LDA: 20 changes are off by 23%, 24% and 26% of their mean size (mark 50%); the sign is right in 20, 20 and 20 of 20 (mark 80%). That passes. Scored again afterwards, with each polar cell's own permittivity: 20 changes are off by 24%, 26% and 26% of their mean size; the sign is right in 20, 19 and 20 of 20.", "1/ε with doping or alloying, in rutile, perovskites and MgO, where Al in rutile has only a sign, in r²SCAN+rVV10, PBEsol and the LDA: 7 changes are off by 132%, 122% and 136% of their mean size (mark 50%); the sign is right in 8, 5 and 7 of 10 (mark 80%). That misses. Scored again afterwards, with each polar cell's own permittivity: 7 changes are off by 62%, 72% and 63% of their mean size; the sign is right in 8, 6 and 7 of 10.", "The permittivity in a field has no check against measurements for such oxides.", "Undoped oxides' soft modes at room temperature, in r²SCAN+rVV10, PBEsol and the LDA: 11 values are off by a mean 17%, 27% and 15%, or with signs −14%, −27% and −9% (mark 15%). That misses.", "Undoped oxides' lattice constants at room temperature, in r²SCAN+rVV10, PBEsol and the LDA: 12 values are off by a mean 0.2%, 0.3% and 1.2%, or with signs −0.2%, −0.3% and −1.2% (mark 0.5%). That passes.", "Undoped oxides' optical permittivity, which for the first method is PBEsol's on its structure, in r²SCAN+rVV10, PBEsol and the LDA: 7 values are off by a mean 15%, 16% and 15%, or with signs 15%, 16% and 15% (mark 10%). That misses.", "Undoped oxides' gaps, mostly optical ones, in HSE06, the dielectric-dependent hybrid, r²SCAN+rVV10, PBEsol and the LDA: 18 values are off by a mean 8%, 6%, 29%, 42% and 40%, or with signs −2.6%, 3.0%, −29%, −42% and −40% (mark 10%); 11 changes are off by 38%, 20%, 38%, 48% and 43% of their mean size (mark 50%); the sign is right in 10, 11, 10, 9 and 10 of 11 (mark 80%). That passes.", "A finer k-mesh moved a soft mode's force constant by up to 0.1 eV/Å² in rutile, anatase and SrTiO₃, which is about 3% of a permittivity of 100, and 30% of one of 1,000. Equivalent axes can differ by as much. Four cases were repeated whole on finer meshes, which moved their gaps by under 1%.", "In the first 63 repeats in Quantum ESPRESSO, with other potentials, PBEsol's 1/ε differed by a median 3%. Soft crystals differed more: KTaO₃'s permittivity was about 330 here and 2,500 there, and BaO's 109 and 75.", "A doped cell is one arrangement, and not an average over them. So the arrangement, and the cell's shape, can decide the sign of a change, and of a trend with the share.", "The learned potential slightly favours polar forms. Of the first 135 cells that were searched again from another seed, two ended lower, by 1 and 4 meV per formula unit. "], "static_permittivity_along_a_b_c": {"r²SCAN+rVV10": [14.8, 14.8, 14.8], "PBEsol": [16.4, 16.4, 16.4], "LDA": [15.6, 15.6, 15.6]}, "mean_static_permittivity": {"r²SCAN+rVV10": 14.8, "PBEsol": 16.4, "LDA": 15.6}, "optical_permittivity_along_a_b_c": {"PBEsol on the r²SCAN+rVV10 structure": [3.86, 3.86, 3.86], "PBEsol": [3.86, 3.86, 3.86], "LDA": [3.89, 3.89, 3.89]}, "along c (the most polarisable axis in PBEsol)": {"static_permittivity's_numerical_range": {"r²SCAN+rVV10": [14.6, 14.9], "PBEsol": [16.2, 16.7], "LDA": [15.4, 15.8]}, "permittivity_between_fields_of_±1_MV_per_cm": {"r²SCAN+rVV10": 14.7, "PBEsol": 16.5, "LDA": 15.6}, "polarisation_gained_in_each_field_uC_per_cm2": {"r²SCAN+rVV10": [1.22, 1.22], "PBEsol": [1.37, 1.37], "LDA": [1.29, 1.29]}, "energy_stored_in_each_field_J_per_cm3": {"r²SCAN+rVV10": [0.61, 0.61], "PBEsol": [0.69, 0.69], "LDA": [0.65, 0.65]}}, "soft_mode_along_a_b_c_per_cm": {"r²SCAN+rVV10": [272, 272, 272], "PBEsol": [255, 255, 255], "LDA": [271, 271, 271]}, "its_share_of_the_ions'_permittivity": {"r²SCAN+rVV10": [0.8, 0.8, 0.8], "PBEsol": [0.86, 0.86, 0.86], "LDA": [0.83, 0.83, 0.83]}, "the_cell's_lowest_and_highest_optical_vibration_per_cm": {"PBEsol": [147, 491]}, "gap_eV": {"r²SCAN+rVV10": 4.12, "PBEsol": 3.5, "LDA": 3.4, "HSE06": 5.29, "dielectric-dependent hybrid": 6.11}, "dielectric-dependent_hybrid's_share_of_exact_exchange": 0.259, "space_group": {"r²SCAN+rVV10": "Im-3m", "PBEsol": "Im-3m", "LDA": "Im-3m"}, "a_b_c_A": {"r²SCAN+rVV10": [4.802, 4.802, 4.802], "PBEsol": [4.789, 4.789, 4.789], "LDA": [4.731, 4.731, 4.731]}, "angles_deg": {"r²SCAN+rVV10": [90.0, 90.0, 90.0], "PBEsol": [90.0, 90.0, 90.0], "LDA": [90.0, 90.0, 90.0]}, "volume_per_formula_unit_A3": {"r²SCAN+rVV10": 27.69, "PBEsol": 27.46, "LDA": 26.48}, "mean_polar_shift_of_Ca_along_a_b_c_A": {"r²SCAN+rVV10": [0.0, 0.0, 0.0], "PBEsol": [0.0, 0.0, 0.0], "LDA": [0.0, 0.0, 0.0]}, "what_explains_them_in_r²SCAN+rVV10": {"by_element": {"Ca": {"mean_bond_A": 2.396, "shortest_bond_A": 2.333, "coordination": 6.0, "largest_shift_A": 0.02, "mean_PBEsol_born_charge_along_a_b_c_e": [2.36, 2.36, 2.36]}, "Sr": {"mean_bond_A": 2.469, "shortest_bond_A": 2.469, "coordination": 6.0, "largest_shift_A": 0.0, "mean_PBEsol_born_charge_along_a_b_c_e": [2.49, 2.49, 2.49]}, "O": {"largest_shift_A": 0.07, "mean_PBEsol_born_charge_along_a_b_c_e": [-2.36, -2.36, -2.36]}}, "framework's_bonds": {"ideal": 96, "lost": 0, "new": 0}, "valence_edge": {"over_the_mean_potential_at_the_oxygen_cores_eV": 121.12, "elements'_shares": {"O": 0.98}}, "conduction_edge": {"over_the_mean_potential_at_the_oxygen_cores_eV": 125.24, "elements'_shares": {"Ca": 0.9, "Sr": 0.08}}}, "changes": {"from": "rock-salt CaO, stress-free", "1000 over the mean static permittivity": {"r²SCAN+rVV10": -2.7, "PBEsol": -2.8, "LDA": -2.9, "methods_agree_on_the_sign": "yes"}, "the permittivity between fields of ±1 MV/cm along the most polarisable axis": {"r²SCAN+rVV10": 0.5, "PBEsol": 0.8, "LDA": 0.7, "methods_agree_on_the_sign": "yes"}, "the gap, in eV": {"r²SCAN+rVV10": -0.04, "PBEsol": -0.04, "LDA": -0.04, "HSE06": -0.05, "dielectric-dependent hybrid": -0.06, "methods_agree_on_the_sign": "yes"}}, "r²SCAN+rVV10_structure": {"cell_A": [[4.802, 4.802, 4.802], [4.802, 4.802, -4.802], [-4.802, 4.802, -4.802]], "fractional_positions": {"Ca": "0.2500 0.9985 0.7485; 0.9985 0.2500 0.2515; 0.9985 0.9985 0.0000; 0.9985 0.7530 0.7485; 0.9985 0.5015 0.4970; 0.5015 0.2500 0.7485; 0.2500 0.5015 0.2515; 0.2500 0.7500 0.5000; 0.5015 0.9985 0.5030; 0.7530 0.9985 0.2515; 0.7500 0.2500 0.5000; 0.7470 0.5015 0.7485; 0.5015 0.7470 0.2515; 0.5015 0.5015 0.0000; 0.7500 0.7500 0.0000", "Sr": "0.2500 0.2500 0.0000", "O": "0.0000 0.0000 0.5000; 0.9929 0.2500 0.7429; 0.9929 0.5071 0.0000; 0.5071 0.9929 0.0000; 0.2500 0.9929 0.2571; 0.5000 0.5000 0.5000; 0.0000 0.7500 0.2500; 0.2500 0.5071 0.7429; 0.2500 0.2500 0.5000; 0.5071 0.2500 0.2571; 0.7500 0.0000 0.7500; 0.5000 0.7500 0.7500; 0.2500 0.7500 0.0000; 0.7500 0.5000 0.2500; 0.7500 0.2500 0.0000; 0.7500 0.7500 0.5000"}}, "run_times": ["a search with the learned potential PET-MAD, 3 runs (16 to 32 atoms): 34 to 51 s each on 16 vCPUs (AMD EPYC).", "PBEsol relaxation in VASP, 2 runs (32 atoms): 253 to 336 s each on 32 vCPUs (AMD EPYC, Intel Xeon).", "PBEsol forces on displaced atoms in VASP (32 atoms): 891 s on 32 vCPUs (AMD EPYC).", "r²SCAN+rVV10 relaxation in VASP (32 atoms): 1,469 s on 32 vCPUs (AMD EPYC).", "PBEsol permittivity and Born charges by perturbation theory in VASP, 2 runs (32 atoms): 940 to 992 s each on 32 vCPUs (AMD EPYC).", "r²SCAN+rVV10 forces on displaced atoms in VASP, 2 runs (32 atoms): 507 to 1,097 s each on 32 vCPUs (AMD EPYC, Intel Xeon).", "r²SCAN+rVV10 relaxation under constant forces in VASP (32 atoms): 999 s on 32 vCPUs (AMD EPYC).", "r²SCAN+rVV10 levels on a fine mesh in VASP (32 atoms): 476 s on 32 vCPUs (AMD EPYC).", "PBEsol relaxation under constant forces in VASP (32 atoms): 274 s on 32 vCPUs (AMD EPYC).", "PBEsol levels on a fine mesh in VASP, 2 runs (32 atoms): 312 to 344 s each on 32 vCPUs (AMD EPYC, Intel Xeon).", "LDA relaxation in VASP (32 atoms): 1,055 s on 32 vCPUs (Intel Xeon).", "LDA forces on displaced atoms in VASP (32 atoms): 551 s on 32 vCPUs (AMD EPYC).", "LDA permittivity and Born charges by perturbation theory in VASP (32 atoms): 1,091 s on 32 vCPUs (AMD EPYC).", "LDA relaxation under constant forces in VASP (32 atoms): 291 s on 32 vCPUs (AMD EPYC).", "LDA levels on a fine mesh in VASP (32 atoms): 202 s on 32 vCPUs (Intel Xeon).", "HSE06 single point in VASP, 3 runs (16 to 32 atoms): 238 to 1,885 s each on 32 vCPUs (AMD EPYC, Intel Xeon).", "dielectric-dependent hybrid single point in VASP (32 atoms): 1,734 s on 32 vCPUs (Intel Xeon).", "PBEsol relaxation in VASP, 4 runs (16 atoms): 96 to 211 s each on 16 vCPUs (AMD EPYC).", "PBEsol forces on displaced atoms in VASP, 2 runs (16 atoms): 248 to 356 s each on 16 vCPUs (AMD EPYC).", "r²SCAN+rVV10 relaxation in VASP, 2 runs (16 atoms): 925 to 951 s each on 16 vCPUs (AMD EPYC).", "PBEsol permittivity and Born charges by perturbation theory in VASP, 2 runs (16 atoms): 528 to 752 s each on 16 vCPUs (AMD EPYC).", "r²SCAN+rVV10 forces on displaced atoms in VASP, 2 runs (16 atoms): 694 to 888 s each on 16 vCPUs (AMD EPYC).", "LDA relaxation in VASP, 2 runs (16 atoms): 184 to 299 s each on 16 vCPUs (AMD EPYC).", "LDA forces on displaced atoms in VASP, 2 runs (16 atoms): 131 to 158 s each on 16 vCPUs (AMD EPYC, Intel Xeon).", "PBEsol levels on a fine mesh in VASP, 2 runs (16 atoms): 141 to 185 s each on 16 vCPUs (AMD EPYC, Intel Xeon)."]}